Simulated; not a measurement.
{"formula": "MgGaMoO4", "space_group": "Imma", "property": "magnetic ground state among collinear orders", "method": {"name": "r²SCAN+U (U = 2.7 eV on Mo)", "program": "dft", "known_error": "On oxides and halides with a U in our tests, it told rightly whether a magnet has a net moment or is an antiferromagnet in 158 of 184, missed measured ordered moments by 0.3 μB on average, and gave an order to 10 of 11 that really have none. Its competing phases and elements may have used any of our builds. Put on one zero, their energies agreed within 0.13 meV per atom in nine of ten, but about one magnetic run in fifty ended in another state."}, "notes": ["The moments are spins alone, and a site's is that within a sphere whose radius is about 0.4 of its atom's shortest bond. That holds only a third to three quarters of a 4d or 5d ion's spin.", "The gap in r²SCAN+U may be too narrow, but a U on Mo or W can also open a gap in a crystal that is really a metal."], "caution": "Some of these results are doubtful; see the notes after them.", "structure": {"cell": {"a": 5.904, "b": 6.056, "c": 8.593}, "sites": [["Mg", "4a", 0, 0, 0], ["Ga", "4e", 0, 0.25, 0.62], ["Mo", "4c", 0.25, 0.25, 0.25], ["O", "8h", 0, 0.004, 0.7541], ["O", "8i", 0.2413, 0.25, 0.0038]], "relaxed_in": "r²SCAN+U (U = 2.7 eV on Mo)", "starting_structure": "a calculated one from the Alexandria database"}, "values": {"magnetic_order": "antiferromagnetic", "kind_of_order_is_decided_in_this_method": true, "net_moment_μB_per_formula_unit": 0.0, "site_moments_μB": {"Mo": [1.68, -1.68]}, "list_of_orders": [{"order": "the ground state's order (spins opposed in all of the Mo–Mo pairs at 3.06 Å, half at 5.19 Å, all at 5.98 Å and half at 6.03 Å)", "energy_meV_per_magnetic_atom": -165}, {"order": "spins opposed in all of the Mo–Mo pairs at 3.06 Å, none at 5.19 Å, none at 5.98 Å and all at 6.03 Å", "energy_meV_per_magnetic_atom": -165}, {"order": "spins opposed in all of the Mo–Mo pairs at 3.06 Å, all at 5.19 Å, none at 5.98 Å and none at 6.03 Å", "energy_meV_per_magnetic_atom": -161}, {"order": "spins opposed in half of the Mo–Mo pairs at 3.06 Å, half at 5.19 Å, none at 5.98 Å and half at 6.03 Å", "energy_meV_per_magnetic_atom": -90}, {"order": "parallel spins", "energy_meV_per_magnetic_atom": 0}]}, "ground_state": {"method": "r²SCAN+U", "program": "dft", "energy_above_hull_meV_per_atom": 0}, "notes_on_the_results": {"notes": ["By their coarse meshes of k-points, the list's energies can be several meV off.", "Spins are opposed in all of the Mo–Mo pairs at 2.95 Å.", "This is the lowest state found from 11 collinear starts. The list's distances and energies, per Mo, are from rougher runs with fewer k-points, on the structure relaxed from parallel spins. With the two compared states relaxed and with the full k-points, this state lies 225 meV per Mo below parallel spins. The list leaves out further states, from −89 up.", "A U works against bonds between atoms of Mo or W, and favours moments in their place. In our tests the U stretched the Mo–Mo pairs of four halides 0.6 to 0.7 Å beyond their measured lengths, which r²SCAN alone missed by 0.2 to 0.3. It stretched two other crystals' by 0.2, and left several as they were. In this crystal, atoms of Mo or W have moments, and their polyhedra share edges or faces. Not all such neighbours really bond. But if these do, their moments, their couplings and the gap may be false, and a form with shorter bonds may be more stable. An oxide may also seem much more stable than it is: of 36 with such moments, the U lowered the energy above the hull in 28, and by over 100 meV per atom in 11."]}}